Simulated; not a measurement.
{"material": "amorphous SiO₂/largely crystalline HfO₂ with an oxide layer of 75% Ho and 25% Nb", "family": "dipole layers between amorphous silica and largely crystalline hafnia", "design": {"dopant": "Nb", "codopant": "Ho", "share": 75}, "added_cations_1e14_per_cm2": {"Ho": 5.44, "Nb": 1.81}, "method": "Learned potentials made this structure. NEP89 quenched the two films, and PET-MAD relaxed them, and then, with every mass set to 25 u, melted the middle of the stack at 5000 K, held it at 3200 K for 4.5 ps, cooled it to 1400 K in 9 ps and then to 100 K, and relaxed it. r²SCAN in our DFT code at 500 eV (PAW, Γ point, dipole correction) then relaxed it for up to 12 steps, towards 0.12 eV/Å. Atoms tagged 0 stayed where the potentials put them, and those tagged 2 moved as one body. The undoped stacks' and crystalline oxides' values were calculated beforehand in our DFT code, with the same PAW files. A threshold shift is the vacuum step of a blank, which is the same stack with a layer of HfO₂, less this stack's. The learned potential is poor for open 4f shells, so it melted Y in place of Ho, and only the DFT relaxation tells the two apart. There Ho is trivalent, with its 4f electrons held in the core, so their levels are left out of the gap.", "check_against_measurements": "This method missed its check: for six elements, differences between mean shifts were 0.32 V off, where 0.25 was allowed and predicting no change gives 0.44. That supports a large change's direction, and not its size. The other quantities are unchecked. No measured shift was compared for Ho. No measured shift was compared for Nb.", "limits": "There is no silicon channel, gate metal or fixed charge, and the layer was put at the interface by hand. The potentials have no explicit long-range electrostatics. PET-MAD's energies favour large dipoles more than r²SCAN's do, so it probably exaggerates differences between layers. The slab's free faces can set its gap. The melt's height is fixed by an assumed volume for each oxide, which the added thickness mostly repeats.", "note": "This is one small glass. Its step scatters from glass to glass by 0.6 to 1.2 V, depending on the layer, so only the mean of many is a prediction. A state's shares are as our DFT code divides it among the atoms, and another division would give other shares.", "caution": "Some of these results are doubtful; see the notes after them.", "zero_of_the_shifts": "The blank only adds HfO₂ to HfO₂, which should shift nothing, yet its vacuum step lies 0.26 ± 0.05 V from that of the stack with no layer, for an unknown cause. So the zero of these shifts is unsure by about that much, and those from the blank were mostly more negative than the measured ones.", "threshold_shift_of_all_cells_V": {"mean": -0.393, "standard_error": 0.077, "cells": 127, "mean_from_the_stack_with_no_layer": -0.137}, "r2SCAN": {"vacuum_step_hafnia_less_silica_eV": -1.366, "slab_gap_eV": 3.702, "highest_filled_state_shares": {"Si": 0.02, "O": 0.95, "Hf": 0.0, "Ho": 0.03, "Nb": 0.0}, "lowest_empty_state_shares": {"Si": 0.02, "O": 0.31, "Hf": 0.03, "Ho": 0.01, "Nb": 0.63}, "threshold_shift_V": 0.745, "largest_force_left_eV_per_angstrom": 0.079, "dopants": {"Ho": {"effective_coordination_number": 5.08, "oxygen_bond_angstrom": 2.244, "share_of_its_oxygens_on_Si": 0.48, "share_of_its_oxygens_on_Hf": 0.55}, "Nb": {"effective_coordination_number": 4.39, "oxygen_bond_angstrom": 1.91, "share_of_its_oxygens_on_Si": 0.5, "share_of_its_oxygens_on_Hf": 0.4}}, "Si_O_Si_bridges": 40, "oxygens_on_one_Si": 16, "O_O_bonds": 0}, "structure_from_the_learned_potentials": {"cell_angstrom": [10.5, 10.5, 30.0], "elements": "Si O O Si Si O O O O Si O O O Si O Si O Si O O O O Si O Si Si Si Si O O Si O O O Si Si Si Si O O O O Si O O O Si O O O O O O O O Si O O O O O O O O O Si O Si O Si O Si O O O Hf O O Hf O Hf Hf Hf O O Hf Hf O Hf O O O Hf O Hf O O O O O Hf Hf O O Hf O Hf O O O O O O Hf Hf O O Hf O O O O O Hf O Hf O O O Hf O Hf O O O Hf Hf O O Hf O O O O O O O O O O Ho O O Ho Ho O O Ho Ho O O O Nb Ho Nb O", "tags": "0111101011101010110111000111001100110100100001010011111111011110001000012122112121212112222112111121222122111121111221221211222222122112121121211111111111111111111111", "positions_angstrom": [[6.169, 8.598, 8.735], [0.248, 10.197, 12.106], [9.923, 3.144, 9.986], [9.331, 10.14, 11.268], [8.074, 4.235, 13.296], [3.147, 6.063, 6.976], [3.053, 5.658, 11.424], [7.966, 6.501, 6.233], [9.252, 1.276, 14.35], [0.72, 8.629, 12.618], [3.129, 1.323, 14.824], [3.481, 0.656, 8.396], [5.586, 5.754, 11.251], [1.668, 5.991, 7.666], [8.784, 4.1, 14.794], [1.436, 3.488, 6.367], [5.03, 7.904, 15.081], [1.06, 9.159, 15.508], [7.749, 8.847, 8.926], [0.824, 3.001, 12.333], [5.028, 1.18, 10.412], [4.543, 5.015, 13.604], [9.06, 3.06, 6.713], [9.16, 4.525, 7.357], [2.323, 1.757, 8.583], [10.439, 3.896, 11.345], [4.394, 4.998, 12.018], [1.776, 6.37, 10.758], [2.502, 4.258, 5.354], [5.231, 5.897, 5.576], [8.663, 7.758, 9.681], [7.788, 6.981, 10.801], [0.892, 1.212, 9.105], [1.892, 6.64, 9.146], [6.247, 7.18, 11.239], [4.101, 0.849, 13.641], [6.396, 6.218, 6.72], [5.568, 8.854, 13.905], [6.425, 4.864, 7.657], [9.197, 1.808, 7.746], [1.54, 9.181, 13.92], [5.918, 7.503, 7.576], [6.14, 3.351, 7.08], [2.119, 2.193, 7.031], [5.834, 2.175, 8.15], [2.877, 2.66, 9.836], [3.899, 4.96, 6.003], [6.196, 7.937, 12.694], [10.445, 3.09, 5.772], [4.702, 3.563, 6.331], [6.274, 4.446, 15.985], [3.266, 1.354, 12.298], [0.567, 5.329, 10.9], [9.931, 7.81, 13.074], [5.512, 8.132, 10.142], [3.891, 2.175, 11.021], [4.59, 3.466, 11.585], [9.023, 0.697, 10.113], [7.493, 2.953, 6.198], [7.335, 5.643, 13.452], [1.596, 7.798, 11.539], [9.647, 8.712, 10.522], [0.459, 0.113, 15.78], [9.209, 6.753, 8.564], [0.376, 6.528, 6.746], [5.028, 0.92, 8.814], [8.105, 10.408, 12.31], [9.854, 1.72, 9.228], [5.696, 10.062, 8.314], [9.309, 6.097, 7.116], [1.32, 4.409, 7.727], [7.863, 4.714, 16.042], [7.39, 10.033, 22.828], [4.399, 9.788, 13.342], [2.136, 2.298, 24.594], [5.641, 3.669, 23.119], [0.757, 2.866, 15.442], [5.582, 9.836, 17.116], [3.892, 6.252, 24.222], [8.329, 6.204, 18.898], [2.14, 3.668, 23.121], [3.867, 9.986, 20.564], [9.14, 8.919, 23.121], [2.113, 8.98, 21.071], [5.643, 5.107, 24.645], [7.64, 1.584, 20.706], [0.716, 7.488, 20.587], [7.389, 7.507, 22.637], [0.392, 6.254, 24.222], [0.387, 7.506, 22.637], [9.14, 7.549, 24.594], [9.486, 0.771, 20.847], [4.107, 5.985, 15.287], [5.642, 10.357, 24.644], [4.058, 2.587, 19.922], [5.538, 9.003, 21.059], [2.573, 1.135, 20.147], [0.374, 8.286, 18.784], [2.137, 7.547, 24.596], [9.043, 3.316, 21.002], [2.139, 8.918, 23.123], [7.392, 6.254, 24.221], [3.885, 7.506, 22.638], [9.314, 8.561, 20.894], [0.39, 1.005, 24.219], [0.39, 10.032, 22.831], [9.556, 9.851, 19.238], [5.72, 6.479, 20.012], [2.076, 3.538, 20.873], [6.927, 9.579, 14.439], [0.386, 2.256, 22.635], [2.478, 8.996, 16.302], [10.457, 7.994, 15.818], [1.627, 4.894, 19.08], [0.632, 1.97, 20.371], [9.14, 10.357, 24.645], [3.884, 2.256, 22.635], [6.458, 0.942, 17.899], [0.392, 4.783, 22.832], [2.141, 10.356, 24.645], [5.371, 1.074, 20.309], [5.638, 2.299, 24.59], [3.65, 4.443, 19.076], [4.257, 5.601, 20.692], [2.143, 5.106, 24.646], [3.891, 1.005, 24.22], [9.137, 2.299, 24.59], [3.89, 4.782, 22.831], [5.638, 7.548, 24.593], [9.14, 3.67, 23.119], [4.787, 2.103, 17.939], [7.391, 1.005, 24.218], [3.89, 10.032, 22.831], [0.092, 0.88, 18.571], [7.535, 2.594, 19.03], [5.64, 8.92, 23.12], [8.919, 4.341, 19.241], [7.386, 2.258, 22.634], [7.53, 10.453, 19.412], [9.605, 7.169, 17.494], [9.141, 5.107, 24.645], [5.314, 3.796, 21.006], [7.391, 4.784, 22.829], [2.434, 6.417, 20.222], [8.731, 3.996, 17.234], [0.715, 5.706, 17.457], [3.695, 9.075, 18.861], [0.002, 5.638, 20.106], [8.464, 8.725, 17.964], [7.375, 2.761, 13.105], [4.675, 2.846, 15.853], [7.411, 1.403, 16.235], [8.307, 6.318, 16.062], [9.801, 1.877, 16.588], [1.113, 4.958, 15.432], [3.193, 4.354, 16.074], [2.39, 6.483, 14.69], [8.192, 7.484, 14.13], [7.22, 7.913, 20.065], [4.271, 6.832, 17.247], [5.51, 1.493, 14.107], [9.118, 4.396, 12.114], [4.113, 8.632, 17.116], [1.065, 1.426, 13.826], [7.562, 0.997, 13.858], [0.267, 3.349, 18.888]]}, "structure_after_r2SCAN": {"cell_angstrom": [10.5, 10.5, 30.0], "elements": "Si O O Si Si O O O O Si O O O Si O Si O Si O O O O Si O Si Si Si Si O O Si O O O Si Si Si Si O O O O Si O O O Si O O O O O O O O Si O O O O O O O O O Si O Si O Si O Si O O O Hf O O Hf O Hf Hf Hf O O Hf Hf O Hf O O O Hf O Hf O O O O O Hf Hf O O Hf O Hf O O O O O O Hf Hf O O Hf O O O O O Hf O Hf O O O Hf O Hf O O O Hf Hf O O Hf O O O O O O O O O O Ho O O Ho Ho O O Ho Ho O O O Nb Ho Nb O", "tags": "0111101011101010110111000111001100110100100001010011111111011110001000012122112121212112222112111121222122111121111221221211222222122112121121211111111111111111111111", "positions_angstrom": [[6.169, 8.598, 8.735], [0.181, 10.091, 12.188], [9.981, 3.125, 9.999], [9.287, 10.106, 11.296], [8.071, 4.084, 13.259], [3.147, 6.063, 6.976], [3.181, 5.742, 11.253], [7.966, 6.501, 6.233], [9.22, 1.062, 14.39], [0.55, 8.462, 12.63], [3.056, 1.012, 14.788], [3.481, 0.656, 8.396], [5.704, 5.607, 11.094], [1.668, 5.991, 7.666], [8.912, 3.963, 14.712], [1.436, 3.488, 6.367], [4.617, 7.835, 14.897], [0.816, 8.767, 15.536], [7.749, 8.847, 8.926], [0.671, 2.893, 12.527], [5.024, 1.192, 10.41], [4.517, 5.234, 13.476], [9.06, 3.06, 6.713], [9.16, 4.525, 7.357], [2.323, 1.757, 8.583], [10.433, 3.804, 11.414], [4.448, 5.013, 11.903], [1.781, 6.318, 10.748], [2.502, 4.258, 5.354], [5.231, 5.897, 5.576], [8.672, 7.764, 9.672], [7.824, 6.971, 10.788], [0.892, 1.212, 9.105], [1.892, 6.64, 9.146], [6.274, 7.085, 11.187], [4.068, 0.72, 13.576], [6.396, 6.218, 6.72], [5.442, 8.687, 13.81], [6.425, 4.864, 7.657], [9.197, 1.808, 7.746], [1.368, 8.882, 13.979], [5.918, 7.503, 7.576], [6.14, 3.351, 7.08], [2.119, 2.193, 7.031], [5.834, 2.175, 8.15], [2.876, 2.665, 9.836], [3.899, 4.96, 6.003], [6.115, 7.706, 12.686], [10.445, 3.09, 5.772], [4.702, 3.563, 6.331], [6.344, 3.834, 15.894], [3.224, 1.321, 12.28], [0.69, 5.18, 11.0], [9.693, 7.734, 13.023], [5.532, 8.088, 10.137], [3.87, 2.156, 11.03], [4.532, 3.437, 11.67], [9.047, 0.714, 10.168], [7.493, 2.953, 6.198], [7.294, 5.451, 13.511], [1.48, 7.697, 11.556], [9.662, 8.726, 10.489], [0.32, -0.253, 15.835], [9.209, 6.753, 8.564], [0.376, 6.528, 6.746], [5.028, 0.92, 8.814], [8.028, 10.318, 12.313], [9.854, 1.72, 9.228], [5.696, 10.062, 8.314], [9.309, 6.097, 7.116], [1.32, 4.409, 7.727], [7.852, 4.321, 15.985], [7.246, 9.486, 22.794], [4.44, 9.723, 13.1], [1.993, 1.751, 24.559], [5.497, 3.122, 23.084], [0.733, 2.423, 15.608], [5.381, 9.53, 16.984], [3.748, 5.706, 24.187], [8.11, 5.65, 18.904], [1.996, 3.121, 23.086], [3.75, 9.488, 20.527], [8.996, 8.373, 23.086], [1.993, 8.46, 21.035], [5.499, 4.561, 24.61], [7.463, 1.167, 20.625], [0.576, 7.002, 20.546], [7.245, 6.961, 22.602], [0.248, 5.708, 24.187], [0.244, 6.96, 22.602], [8.996, 7.002, 24.56], [9.286, 0.293, 20.85], [3.566, 5.926, 15.014], [5.498, 9.811, 24.609], [3.9, 2.093, 19.829], [5.43, 8.513, 21.022], [2.441, 0.64, 20.106], [0.19, 7.839, 18.775], [1.994, 7.001, 24.562], [8.902, 2.826, 20.96], [1.996, 8.372, 23.088], [7.248, 5.707, 24.186], [3.741, 6.96, 22.603], [9.149, 8.058, 20.902], [0.247, 0.458, 24.184], [0.246, 9.485, 22.796], [9.339, 9.373, 19.285], [5.492, 5.959, 20.021], [1.931, 3.04, 20.846], [6.812, 9.334, 14.428], [0.243, 1.709, 22.6], [2.18, 8.427, 16.366], [10.096, 7.694, 15.825], [1.453, 4.421, 18.966], [0.492, 1.467, 20.352], [8.996, 9.811, 24.61], [3.74, 1.709, 22.601], [6.313, 0.578, 17.77], [0.248, 4.237, 22.797], [1.997, 9.81, 24.61], [5.229, 0.606, 20.23], [5.494, 1.752, 24.555], [3.456, 3.952, 18.993], [4.039, 5.069, 20.68], [1.999, 4.559, 24.611], [3.747, 0.458, 24.185], [8.994, 1.752, 24.556], [3.747, 4.236, 22.796], [5.494, 7.002, 24.558], [8.997, 3.123, 23.084], [4.643, 1.748, 17.854], [7.247, 0.459, 24.183], [3.746, 9.485, 22.796], [-0.033, 0.355, 18.619], [7.357, 2.237, 18.966], [5.496, 8.373, 23.086], [8.758, 3.827, 19.18], [7.242, 1.712, 22.599], [7.406, 10.142, 19.24], [9.426, 6.685, 17.542], [8.998, 4.561, 24.61], [5.136, 3.27, 20.96], [7.248, 4.238, 22.794], [2.262, 5.918, 20.148], [8.746, 3.577, 17.142], [0.574, 5.276, 17.347], [3.634, 8.598, 18.817], [-0.156, 5.179, 19.991], [8.194, 8.119, 18.159], [7.404, 2.591, 13.15], [4.505, 2.675, 15.851], [7.412, 0.976, 16.19], [8.113, 5.946, 16.116], [9.761, 1.434, 16.706], [0.749, 4.49, 15.275], [2.997, 4.148, 15.749], [1.797, 6.131, 14.401], [8.097, 7.285, 14.255], [7.063, 7.309, 20.084], [4.16, 6.494, 17.004], [5.437, 1.388, 14.136], [9.043, 4.331, 12.032], [3.943, 8.284, 17.019], [0.986, 1.144, 13.894], [7.512, 0.826, 13.935], [0.136, 2.835, 18.84]]}, "notes_on_the_results": {"known_limit": "Where our DFT code holds a lanthanide's 4f shell in the core, it uses pslibrary's PAW files with an added f projector. That projector was set by agreement with VASP, so a repeat in VASP isn't wholly independent. "}, "run_times": ["melt and quench of 2 cells with the learned potential PET-MAD, 64 runs (166 atoms): 2,017 to 4,886 s each on 4 vCPUs (AMD EPYC, Intel Xeon).", "r²SCAN relaxation in our DFT code, 128 runs (166 atoms): 128 to 1,450 s each on 16 vCPUs (AMD EPYC, Intel Xeon).", "HSE06 single point in our DFT code, 4 runs (166 atoms): 413 to 630 s each on 16 vCPUs (AMD EPYC)."]}